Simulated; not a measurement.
{"formula": "HgZn2S3", "space_group": "Fdd2", "property": "pair of antisites", "of": {"defect": "Hg and Zn on each other's sites", "charge": 0}, "method": {"name": "r²SCAN supercell, relaxed in a fixed cell", "program": "dft", "known_error": "It wasn't checked against measurement; in our tests larger cells changed it by up to 0.52 eV, and may change it by more where the two atoms aren't neighbours or leave their sites."}, "notes": ["Two nearby atoms of unlike elements, from among Hg and Zn, were exchanged in a supercell of 72 atoms that repeats every 11.1 Å, and all atoms were relaxed in the fixed cell.", "Only the neutral defect was calculated, though in a crystal with a gap a charged one may cost less.", "An element's sites are numbered in the order in which the structure lists them.", "The values leave out spin–orbit coupling.", "The remaining notes are on the crystal's structure and ground state.", "The gap in r²SCAN is typically 20 to 30% too narrow, by our tests."], "values": {"energy_to_exchange_two_nearby_atoms_eV": 0.0}, "structure": {"cell": {"a": 7.88, "b": 23.652, "c": 11.056}, "sites": [["Hg", "16b", 0.0033, 0.1707, 0], ["Zn", "8a", 0, 0, 0.4993], ["Zn", "8a", 0, 0, 0.9994], ["Zn", "16b", 0.0003, 0.165, 0.4996], ["S", "16b", 0.0012, 0.2584, 0.1338], ["S", "16b", 0.0161, 0.4207, 0.6224], ["S", "16b", 0.0174, 0.0824, 0.617]], "relaxed_in": "r²SCAN", "starting_structure": "a calculated one from the Alexandria database"}, "ground_state": {"method": "r²SCAN", "program": "dft", "energy_above_hull_meV_per_atom": 21, "magnetic_order": "none"}, "notes_on_the_results": {"notes": ["The cheapest pair is Hg–Zn1 (3.89 Å), whose exchange takes 0.00 eV.", "The mean distance to the atoms that were nearest to each site goes from 2.55 to 2.35 Å with Zn on Hg's site (4 S) and from 2.36 to 2.55 Å with Hg on Zn1's site (4 S).", "The crystal's gap in r²SCAN is 1.46 eV, and the swap leaves no level deep in it, and no free electrons or holes.", "A learned potential (PET-OMat) gave DFT its first guesses, and found no other low minimum by pushing the atoms around this pair, leaving aside any in which it goes back. Also relaxed: Hg–Zn1 (3.87 Å), at the same energy; Hg–Zn3 (3.94 Å), 0.09 eV higher; Hg–Zn3 (3.96 Å), 0.09 eV higher; Hg–Zn3 (3.89 Å), 0.09 eV higher; Hg–Zn3 (3.92 Å), 0.09 eV higher; Hg–Zn2 (4.04 Å), 0.13 eV higher; Hg–Zn2 (3.86 Å), 0.14 eV higher; Hg–Zn2 (3.90 Å), 0.15 eV higher."]}, "run_times": {"this_property": ["The learned potential PET-OMat, relaxations of a supercell with an antisite pair (72 atoms, 9 defect positions): 31 s on 16 vCPUs (AMD EPYC).", "r²SCAN relaxation in a fixed cell, 10 runs (72 atoms, 4 k-points, 4 steps): 18 to 35 s each on 16 vCPUs, summing to 4.5 min.", "r²SCAN single point, 28 runs: from 24 s (72 atoms, 4 k-points, spin-polarised) to 2.8 min (72 atoms, 3×3×3 k-mesh) on 16 vCPUs, summing to 30 min.", "r²SCAN single point (24 atoms, 12 k-points): 29 s on 4 vCPUs (Intel Xeon).", "Together these used 9.5 vCPU-hours.", "Its runs, timed or not, include those on the perfect crystal."]}}